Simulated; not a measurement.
{"material": "CoAl on 3C-SiC(001)", "family": "contacts to silicon carbide", "design": {"semiconductor": "3C-SiC", "face": "(001)", "contact": "CoAl"}, "name": "CoAl on 3C-SiC(001)", "semiconductor": "3C-SiC", "semiconductor_face": "(001)", "contact": "CoAl", "contact_structure": "CsCl type", "contact_space_group": "Pm-3m", "spin": "none, so any magnetic order is left out", "terminating_element": null, "segregated_element": null, "method": "Periodic cells of alternating semiconductor and contact, each with two interfaces and its own orientation of the contact, which takes the strain. The learned potential PET-MAD chose each cell's endings and arrangement. Our DFT code then relaxed all but the semiconductor's middle in r²SCAN (PAW, 480 eV). A barrier joins r²SCAN's Fermi level to the bulk's HSE06 band edges through the electrostatic potential in that middle, with spin–orbit coupling in the valence edge. It and the interface energy are means of the cell's two interfaces. The interface energy is against the bulk semiconductor and the strained contact, whose strain energy is the learned potential's, at the chemical potentials given, which are in the middle of any range that is left free, and against the pure element for any added atoms. That with no reservoir has each cell at the potentials that favour it least, of those that the two crystals allow. A relaxation has settled once its forces are under 0.12 eV/Å and the next step promises under 0.03 eV, or once they are under 0.35 eV/Å and two steps have gained under 0.03 eV.", "check_against_measurements": {"summary": "This method failed its comparison with measurements on such contacts. Against 8 published barriers of cleanly laid or reacted contacts on bare 6H-SiC, it was 0.39 eV off (root mean square), and 0.18 eV too high on average. Seven more, on oxygen-covered 3C-SiC, were 0.71 eV too low. Over all 15, the difference between two contacts was 0.51 eV off, which is worse than the 0.41 eV of predicting none, and had the right sign in only 12 of 23 pairs that differ by 0.2 eV or more. Most compounds, and interface energies, are unchecked. The calculated gaps are 0.11 to 0.14 eV under the measured ones in Hara's thesis (Kyoto University). So these values are this method's, and aren't known to be a real contact's.", "properties": {}}, "notes": ["with one cell, the barrier is that of the arrangement found, and another search could give a different one", "every interface is clean and at 0 K; the search lets the outer 3 to 4 Å of each crystal mix, which for a reactive metal can take up most or all of the contact, as that may be only 11 Å thick", "the search is short and can miss the lowest arrangement, and the barriers have no image lowering or band bending", "the k-mesh is shifted to leave out the zone's centre, so states at a band's very edge aren't sampled; a negative barrier means that the Fermi level lies in the band, and its size is rough", "VASP supplied the band edges' small steps from the k-mesh to the true extrema, and the spin–orbit shift"], "electron_barrier_eV": 0.3, "hole_barrier_eV": 1.92, "hse06_band_gap_eV": 2.22, "interface_energy_J_per_m2": 2.19, "interface_energy_with_no_reservoir_J_per_m2": 2.57, "values_are": "means over the cells", "cells_without_a_result": 0, "barrier_standard_error_eV": 0.27, "barrier_standard_error_is": "from the 0.27 eV by which such a contact's cells usually scatter", "chemical_potentials_against_the_elements_eV": {"Si": -0.36, "C": -0.36, "Co": -0.54, "Al": -0.54}, "cells": [{"contact_face": "(110)", "contact_strains_percent": [3.4, -2.5], "area_angstrom2": 56.9, "formula": "C54Al35Co36Si60", "electron_barrier_eV": 0.3, "hole_barrier_eV": 1.92, "interface_energy_J_per_m2": 2.19, "rough_electron_barriers_at_the_semiconductors_upper_and_lower_faces_from_the_field_in_its_middle_eV": [0.2, 0.39], "k_mesh": [4, 4, 1], "largest_force_eV_per_angstrom": 0.067, "relaxation_settled": true, "thickest_mixed_layer_angstrom": 0.0, "contact_atoms": 71, "contact_atoms_over_3.6_angstrom_from_the_semiconductors": 50, "structure_from_the_learned_potential": {"lattice_angstrom": [[3.079, 6.157, 0.0], [-6.157, 6.157, 0.0], [1.549, -0.004, 35.847]], "species": ["Al", "Al", "Co", "Al", "Al", "Co", "Co", "Al", "Co", "Co", "Al", "Al", "Co", "Al", "Al", "Al", "Co", "Co", "Co", "Co", "Si", "Si", "Si", "Si", "Si", "Si", "C", "C", "C", "C", "C", "C", "Si", "Si", "Si", "Si", "Si", "Si", "C", "C", "C", "C", "C", "C", "Si", "Si", "Si", "Si", "Si", "Si", "C", "C", "C", "C", "C", "C", "Si", "Si", "Si", "Si", "Si", "Si", "C", "C", "C", "C", "C", "C", "Si", "Si", "Si", "Si", "Si", "Si", "C", "C", "C", "C", "C", "C", "Si", "Si", "Si", "Si", "Si", "Si", "C", "C", "C", "C", "C", "C", "Si", "Si", "Si", "Si", "Si", "Si", "C", "C", "C", "C", "C", "C", "Si", "Si", "Si", "Si", "Si", "Si", "C", "C", "C", "C", "C", "C", "Si", "Si", "Si", "Si", "Si", "Si", "C", "C", "C", "C", "C", "C", "Si", "Si", "Si", "Si", "Si", "Si", "Co", "Co", "Co", "Co", "Al", "Co", "Co", "Al", "Al", "Al", "Al", "Co", "Co", "Co", "Co", "Co", "Al", "Al", "Al", "Al", "Al", "Al", "Al", "Al", "Al", "Al", "Co", "Co", "Co", "Co", "Co", "Al", "Al", "Al", "Al", "Al", "Co", "Co", "Co", "Co", "Co", "Al", "Al", "Al", "Al", "Al", "Co", "Co", "Co", "Co", "Co"], "cartesian_positions_angstrom": [[0.27, 0.931, -14.467], [-3.35, 8.314, -14.467], [-3.078, 10.779, -14.513], [-0.917, 9.562, -14.384], [0.916, 5.84, -14.385], [-3.689, 5.867, -14.485], [0.611, 3.377, -14.486], [-1.54, 4.623, -14.369], [-1.863, 2.17, -14.448], [-1.216, 7.075, -14.448], [-5.006, 5.335, -12.576], [1.927, 3.91, -12.574], [-4.619, 7.7, -12.541], [-0.0, 7.701, -12.476], [-2.499, 6.524, -12.454], [-0.581, 2.721, -12.454], [2.095, 6.487, -12.298], [-2.096, 8.912, -12.296], [-2.846, 4.203, -12.206], [-0.234, 5.039, -12.204], [-4.619, 7.702, -10.423], [-1.54, 4.622, -10.381], [-4.29, 4.482, -10.381], [1.207, 4.762, -10.379], [1.266, 7.652, -10.298], [-1.27, 7.751, -10.297], [-4.603, 6.134, -9.346], [1.525, 3.113, -9.346], [-1.518, 3.075, -9.256], [-1.562, 6.17, -9.257], [1.493, 6.158, -9.193], [-1.494, 9.245, -9.193], [-3.085, 9.259, -8.21], [-3.072, 12.3, -8.211], [0.008, 3.068, -8.185], [-3.087, 6.175, -8.184], [-0.037, 6.157, -8.12], [-3.043, 3.088, -8.12], [0.014, 1.525, -7.107], [-3.095, 7.718, -7.107], [-3.08, 10.779, -7.103], [-0.006, 4.601, -7.073], [-3.072, 4.642, -7.071], [-0.001, 7.701, -7.05], [-4.618, 7.698, -5.996], [1.541, 4.616, -5.993], [-1.543, 10.782, -5.994], [-1.553, 7.708, -5.988], [-1.527, 1.532, -5.988], [-1.539, 4.62, -5.978], [-1.538, 3.076, -4.9], [-1.542, 6.164, -4.9], [-1.544, 9.244, -4.902], [-4.619, 6.161, -4.904], [1.54, 3.078, -4.904], [1.543, 6.153, -4.901], [3.079, 6.157, -3.81], [0.0, 3.079, -3.81], [0.0, 6.157, -3.81], [0.0, 9.236, -3.81], [-3.079, 6.157, -3.81], [-3.079, 9.236, -3.81], [0.0, 1.539, -2.721], [0.0, 4.618, -2.721], [0.0, 7.696, -2.721], [-3.079, 4.618, -2.721], [-3.079, 7.696, -2.721], [-3.079, 10.775, -2.721], [-1.539, 10.775, -1.633], [-4.618, 7.696, -1.633], [1.539, 4.618, -1.633], [1.539, 7.696, -1.633], [-1.539, 4.618, -1.633], [-1.539, 7.696, -1.633], [-4.618, 6.157, -0.544], [1.539, 3.079, -0.544], [1.539, 6.157, -0.544], [-1.539, 3.079, -0.544], [-1.539, 6.157, -0.544], [-1.539, 9.236, -0.544], [0.0, 9.236, 0.544], [-3.079, 6.157, 0.544], [-3.079, 9.236, 0.544], [3.079, 6.157, 0.544], [0.0, 3.079, 0.544], [0.0, 6.157, 0.544], [-3.079, 4.618, 1.633], [-3.079, 7.696, 1.633], [-3.079, 10.775, 1.633], [0.0, 1.539, 1.633], [0.0, 4.618, 1.633], [0.0, 7.696, 1.633], [1.539, 7.696, 2.721], [-1.539, 4.618, 2.721], [-1.539, 7.696, 2.721], [-1.539, 10.775, 2.721], [-4.618, 7.696, 2.721], [1.539, 4.618, 2.721], [-1.539, 3.079, 3.81], [-1.539, 6.157, 3.81], [-1.539, 9.236, 3.81], [-4.618, 6.157, 3.81], [1.539, 3.079, 3.81], [1.539, 6.157, 3.81], [3.08, 6.156, 4.891], [0.001, 3.078, 4.898], [-0.001, 6.153, 4.897], [-0.0, 9.234, 4.891], [-3.079, 6.166, 4.898], [-3.077, 9.224, 4.898], [-3.08, 4.623, 5.978], [-3.077, 10.767, 5.978], [-0.002, 7.696, 5.987], [0.003, 1.535, 5.988], [0.0, 4.615, 6.001], [-3.078, 7.694, 6.024], [-4.617, 4.616, 7.038], [1.539, 7.691, 7.059], [-1.555, 4.627, 7.077], [1.556, 4.601, 7.077], [-4.642, 7.695, 7.102], [-1.513, 7.69, 7.102], [-1.562, 3.065, 8.13], [1.559, 6.16, 8.133], [-1.519, 9.234, 8.178], [-4.641, 6.155, 8.182], [1.528, 3.07, 8.204], [-1.527, 6.158, 8.205], [-0.068, 3.443, 9.221], [0.068, 5.77, 9.225], [-3.067, 6.389, 9.27], [-3.087, 9.006, 9.271], [-3.001, 3.054, 9.303], [2.995, 6.17, 9.311], [-4.611, 4.618, 9.597], [-3.072, 7.699, 11.153], [-1.109, 3.951, 11.333], [1.135, 5.303, 11.336], [-1.528, 1.548, 11.371], [-0.575, 8.998, 11.378], [-5.564, 6.405, 11.379], [-0.935, 6.573, 11.441], [0.954, 2.676, 11.444], [-3.329, 5.22, 11.496], [-2.812, 10.181, 11.496], [0.308, 7.118, 13.41], [-0.289, 2.13, 13.411], [-2.132, 5.865, 13.42], [-4.006, 9.54, 13.422], [-4.608, 4.623, 13.436], [-2.428, 3.395, 13.381], [0.01, 4.624, 13.37], [2.447, 5.853, 13.382], [-1.852, 8.328, 13.38], [-4.287, 7.076, 13.38], [-3.373, 5.24, 15.406], [0.927, 2.767, 15.405], [-0.908, 6.478, 15.405], [-2.765, 10.162, 15.407], [-1.53, 1.544, 15.402], [-3.069, 7.701, 15.394], [1.234, 5.238, 15.397], [-0.603, 8.939, 15.401], [-5.535, 6.463, 15.401], [-1.215, 4.008, 15.397], [-4.305, 7.082, 17.395], [0.009, 4.622, 17.409], [-1.834, 8.318, 17.395], [2.465, 5.85, 17.401], [-2.447, 3.393, 17.401], [-3.997, 9.544, 17.396], [0.32, 7.087, 17.403], [-4.608, 4.622, 17.394], [-0.301, 2.157, 17.403], [-2.141, 5.856, 17.396], [0.924, 2.772, 19.397], [-0.906, 6.468, 19.397], [-2.77, 10.158, 19.38], [-1.53, 1.542, 19.406], [-3.369, 5.24, 19.38], [1.24, 5.234, 19.42], [-0.597, 8.938, 19.396], [-5.541, 6.46, 19.396], [-1.221, 4.006, 19.42], [-3.069, 7.699, 19.378]]}, "structure_relaxed_in_r2scan": {"lattice_angstrom": [[3.079, 6.157, 0.0], [-6.157, 6.157, 0.0], [1.549, 0.001, 35.836]], "species": ["Al", "Al", "Co", "Al", "Al", "Co", "Co", "Al", "Co", "Co", "Al", "Al", "Co", "Al", "Al", "Al", "Co", "Co", "Co", "Co", "Si", "Si", "Si", "Si", "Si", "Si", "C", "C", "C", "C", "C", "C", "Si", "Si", "Si", "Si", "Si", "Si", "C", "C", "C", "C", "C", "C", "Si", "Si", "Si", "Si", "Si", "Si", "C", "C", "C", "C", "C", "C", "Si", "Si", "Si", "Si", "Si", "Si", "C", "C", "C", "C", "C", "C", "Si", "Si", "Si", "Si", "Si", "Si", "C", "C", "C", "C", "C", "C", "Si", "Si", "Si", "Si", "Si", "Si", "C", "C", "C", "C", "C", "C", "Si", "Si", "Si", "Si", "Si", "Si", "C", "C", "C", "C", "C", "C", "Si", "Si", "Si", "Si", "Si", "Si", "C", "C", "C", "C", "C", "C", "Si", "Si", "Si", "Si", "Si", "Si", "C", "C", "C", "C", "C", "C", "Si", "Si", "Si", "Si", "Si", "Si", "Co", "Co", "Co", "Co", "Al", "Co", "Co", "Al", "Al", "Al", "Al", "Co", "Co", "Co", "Co", "Co", "Al", "Al", "Al", "Al", "Al", "Al", "Al", "Al", "Al", "Al", "Co", "Co", "Co", "Co", "Co", "Al", "Al", "Al", "Al", "Al", "Co", "Co", "Co", "Co", "Co", "Al", "Al", "Al", "Al", "Al", "Co", "Co", "Co", "Co", "Co"], "cartesian_positions_angstrom": [[0.269, 0.929, -14.458], [-3.348, 8.312, -14.458], [-3.079, 10.778, -14.494], [-0.918, 9.558, -14.375], [0.917, 5.84, -14.375], [-3.685, 5.863, -14.473], [0.606, 3.379, -14.473], [-1.54, 4.621, -14.363], [-1.862, 2.174, -14.434], [-1.217, 7.068, -14.433], [-5.005, 5.325, -12.574], [1.926, 3.915, -12.574], [-4.618, 7.698, -12.546], [-0.0, 7.699, -12.468], [-2.5, 6.516, -12.453], [-0.579, 2.725, -12.453], [2.092, 6.48, -12.274], [-2.093, 8.918, -12.274], [-2.841, 4.171, -12.213], [-0.238, 5.069, -12.213], [-4.618, 7.698, -10.432], [-1.539, 4.62, -10.382], [-4.304, 4.469, -10.389], [1.225, 4.77, -10.389], [1.269, 7.643, -10.285], [-1.27, 7.753, -10.285], [-4.602, 6.13, -9.342], [1.523, 3.108, -9.342], [-1.521, 3.071, -9.246], [-1.558, 6.167, -9.246], [1.494, 6.153, -9.177], [-1.494, 9.242, -9.177], [-3.089, 9.257, -8.205], [-3.069, 12.295, -8.205], [0.01, 3.062, -8.183], [-3.089, 6.176, -8.183], [-0.036, 6.152, -8.115], [-3.043, 3.086, -8.115], [0.016, 1.522, -7.097], [-3.094, 7.715, -7.097], [-3.079, 10.776, -7.093], [-0.008, 4.597, -7.066], [-3.07, 4.64, -7.066], [-0.0, 7.697, -7.046], [-4.618, 7.697, -5.996], [1.542, 4.615, -5.994], [-1.542, 10.779, -5.994], [-1.552, 7.707, -5.989], [-1.527, 1.53, -5.989], [-1.539, 4.618, -5.978], [-1.538, 3.074, -4.896], [-1.541, 6.163, -4.896], [-1.543, 9.242, -4.897], [-4.618, 6.159, -4.9], [1.54, 3.077, -4.9], [1.543, 6.152, -4.897], [3.079, 6.157, -3.81], [0.0, 3.079, -3.81], [0.0, 6.157, -3.81], [0.0, 9.236, -3.81], [-3.079, 6.157, -3.81], [-3.079, 9.236, -3.81], [0.0, 1.539, -2.721], [0.0, 4.618, -2.721], [0.0, 7.696, -2.721], [-3.079, 4.618, -2.721], [-3.079, 7.696, -2.721], [-3.079, 10.775, -2.721], [-1.539, 10.775, -1.633], [-4.618, 7.696, -1.633], [1.539, 4.618, -1.633], [1.539, 7.696, -1.633], [-1.539, 4.618, -1.633], [-1.539, 7.696, -1.633], [-4.618, 6.157, -0.544], [1.539, 3.079, -0.544], [1.539, 6.157, -0.544], [-1.539, 3.079, -0.544], [-1.539, 6.157, -0.544], [-1.539, 9.236, -0.544], [0.0, 9.236, 0.544], [-3.079, 6.157, 0.544], [-3.079, 9.236, 0.544], [3.079, 6.157, 0.544], [0.0, 3.079, 0.544], [0.0, 6.157, 0.544], [-3.079, 4.618, 1.633], [-3.079, 7.696, 1.633], [-3.079, 10.775, 1.633], [0.0, 1.539, 1.633], [0.0, 4.618, 1.633], [0.0, 7.696, 1.633], [1.539, 7.696, 2.721], [-1.539, 4.618, 2.721], [-1.539, 7.696, 2.721], [-1.539, 10.775, 2.721], [-4.618, 7.696, 2.721], [1.539, 4.618, 2.721], [-1.539, 3.079, 3.81], [-1.539, 6.157, 3.81], [-1.539, 9.236, 3.81], [-4.618, 6.157, 3.81], [1.539, 3.079, 3.81], [1.539, 6.157, 3.81], [3.078, 6.16, 4.896], [0.001, 3.082, 4.903], [-0.001, 6.154, 4.903], [0.001, 9.233, 4.896], [-3.079, 6.167, 4.903], [-3.078, 9.227, 4.903], [-3.079, 4.622, 5.976], [-3.077, 10.771, 5.977], [0.0, 7.696, 5.985], [0.001, 1.54, 5.985], [0.0, 4.618, 6.001], [-3.078, 7.697, 6.017], [-4.617, 4.618, 7.036], [1.54, 7.696, 7.067], [-1.557, 4.63, 7.083], [1.558, 4.606, 7.083], [-4.642, 7.701, 7.102], [-1.514, 7.692, 7.101], [-1.567, 3.067, 8.135], [1.568, 6.167, 8.136], [-1.522, 9.232, 8.167], [-4.634, 6.161, 8.169], [1.534, 3.073, 8.189], [-1.532, 6.163, 8.188], [-0.064, 3.465, 9.206], [0.066, 5.768, 9.206], [-3.064, 6.385, 9.264], [-3.089, 9.012, 9.265], [-3.005, 3.064, 9.309], [3.004, 6.169, 9.313], [-4.615, 4.62, 9.567], [-3.073, 7.7, 11.166], [-1.106, 3.968, 11.329], [1.124, 5.279, 11.327], [-1.531, 1.545, 11.393], [-0.568, 8.983, 11.368], [-5.576, 6.418, 11.368], [-0.935, 6.567, 11.432], [0.95, 2.679, 11.434], [-3.33, 5.207, 11.47], [-2.813, 10.192, 11.472], [0.301, 7.112, 13.405], [-0.285, 2.133, 13.406], [-2.141, 5.861, 13.399], [-4.0, 9.54, 13.4], [-4.61, 4.622, 13.421], [-2.426, 3.39, 13.373], [0.008, 4.622, 13.374], [2.443, 5.855, 13.374], [-1.85, 8.327, 13.362], [-4.291, 7.074, 13.362], [-3.375, 5.238, 15.4], [0.929, 2.769, 15.397], [-0.912, 6.475, 15.397], [-2.765, 10.163, 15.4], [-1.531, 1.543, 15.397], [-3.07, 7.7, 15.38], [1.237, 5.237, 15.387], [-0.608, 8.939, 15.391], [-5.532, 6.462, 15.391], [-1.22, 4.007, 15.387], [-4.304, 7.083, 17.392], [0.009, 4.622, 17.402], [-1.835, 8.318, 17.392], [2.467, 5.851, 17.397], [-2.45, 3.393, 17.397], [-3.997, 9.545, 17.389], [0.319, 7.086, 17.398], [-4.609, 4.622, 17.393], [-0.302, 2.157, 17.398], [-2.143, 5.855, 17.389], [0.922, 2.774, 19.391], [-0.904, 6.469, 19.391], [-2.768, 10.159, 19.38], [-1.53, 1.543, 19.403], [-3.371, 5.241, 19.38], [1.241, 5.233, 19.42], [-0.596, 8.937, 19.397], [-5.544, 6.463, 19.397], [-1.223, 4.01, 19.42], [-3.07, 7.7, 19.381]]}}], "notes_on_the_results": {"notes": ["the search could add or remove atoms at the chemical potentials given, as if from a reservoir, and the interface energy includes what that gained; had the two crystals been their only source, with pure elements left over, the same cells would give 2.57 J/m², or less if those elements reacted in turn"]}, "run_times": ["structure search with the learned potential PET-MAD, 2 runs (121 to 185 atoms): 667 to 864 s each on 16 vCPUs (AMD EPYC).", "r²SCAN relaxation in our DFT code (185 atoms): 148 s on 16 vCPUs (AMD EPYC).", "r²SCAN single point in our DFT code (185 atoms): 685 s on 16 vCPUs (AMD EPYC)."]}